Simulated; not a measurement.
{"formula": "Li3PaHf2Se6", "space_group": "C2/m", "property": "Bader charges", "method": {"name": "r²SCAN, with Bader's analysis of the density", "program": "our DFT code", "known_error": "In our tests on over 100 crystals, our DFT code's and VASP's mean charges of an element differed by 0.01 e in the median, and by about 0.3 e at most, in perchlorates, where our DFT code's match a calculation with all the electrons."}, "notes": ["A Bader charge is not an oxidation state: in a salt it's usually smaller, and in an alloy it also counts how the atoms share the space.", "Our own script averages the atoms' charges, and gives any maximum of the density on a bond between two like atoms of a non-metal or metalloid to those atoms.", "Electrons between the atoms, as in an electride, count as an atom's unless the density has a maximum there.", "The values leave out spin–orbit coupling.", "The remaining notes are on the crystal's structure and ground state.", "Few compounds of Pa have been made, so a missing competing phase is likelier than usual.", "A partly filled 5f shell has several states in r²SCAN, and a calculation can end in one that is up to 0.1 eV per atom above the lowest, with another gap and another ranking of the magnetic orders. In our tests, r²SCAN's volumes for metals with moments on uranium, plutonium or americium ran from 6% too small to 15% too large.", "The ground state's moments on protactinium are the spins alone, without the orbital moments that spin–orbit coupling brings. The real moments on protactinium, and their order, may be quite different, and in many such metals they vanish.", "DFT can miss strong correlation in the 5f bands of protactinium, so the real states at the Fermi level may be quite different.", "r²SCAN can give a metal moments that are too large, or that the real one lacks, and can choose the wrong order."], "structure": {"cell": {"a": 6.629, "b": 11.482, "c": 7.008, "beta": 108.24}, "sites": [["Li", "2a", 0, 0, 0], ["Li", "4g", 0, 0.3315, 0], ["Pa", "2d", 0, 0.5, 0.5], ["Hf", "4h", 0, 0.1552, 0.5], ["Se", "4i", 0.2414, 0, 0.7622], ["Se", "8j", 0.2445, 0.1764, 0.2529]], "relaxed_in": "r²SCAN", "starting_structure": "a calculated one from the Alexandria database"}, "values": {"mean_charges_e": {"Li": 0.91, "Pa": 1.89, "Hf": 1.79, "Se": -1.36}, "mean_basin_volumes_Å3": {"Li": 3.9, "Pa": 21.1, "Hf": 14.8, "Se": 31.9}}, "ground_state": {"method": "r²SCAN", "program": "our DFT code", "energy_above_hull_meV_per_atom": 49, "magnetic_order": "antiferromagnetic"}, "notes_on_the_results": {"notes": ["The remaining notes are on the crystal's structure and ground state.", "Against the structure on which the magnetic orders were first compared, the lowest one's relaxation shifts atoms by up to 0.12 Å."]}, "run_times": {"this_property": ["Our DFT code, r²SCAN single point with Bader charges (24 atoms, 256 k-points, spin-polarised): 97 s on 16 vCPUs (AMD EPYC)."]}}